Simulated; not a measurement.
{"formula": "BaF3", "space_group": "Pmmn", "property": "altermagnetism and spin splitting", "method": {"name": "r²SCAN", "program": "dft", "known_error": "Its classing of a given order agreed with a second analysis for all 137 antiferromagnets in our tests, so it is as sure as the calculated order and structure."}, "notes": ["The remaining notes are on the crystal's structure and ground state.", "Where the moments lie on non-metals, the gap in r²SCAN can be far narrower than a hybrid functional's.", "r²SCAN can choose the wrong magnetic order, or give one to a crystal that really has none."], "caution": "The crystal's structure or ground state is in some doubt; see the notes after the results.", "values": {"is_altermagnet": false, "largest_spin_moment_within_a_sphere_μB": 0.46}, "structure": {"origin_choice": 2, "cell": {"a": 4.476, "b": 4.6, "c": 6.48}, "sites": [["Ba", "2a", 0.25, 0.25, 0.219], ["F", "2b", 0.25, 0.75, 0.0276], ["F", "4e", 0.25, 0.0398, 0.6299]], "relaxed_in": "r²SCAN", "starting_structure": "a calculated one from the Alexandria database"}, "ground_state": {"method": "r²SCAN", "program": "dft", "energy_above_hull_meV_per_atom": 13, "magnetic_order": "antiferromagnetic"}, "notes_on_the_results": {"notes": ["In the calculated order, spins are parallel out to 1.93 Å, and opposed in all of the F2–F2 pairs at 2.67 Å and in half at 2.82 Å. An element's sites are numbered as they come in the structure. The real crystal's pattern can be another.", "It isn't an altermagnet, since a translation takes one spin's atoms to the other's, which makes the two spins' bands the same at every k-point. None of the orders that were searched is one.", "The remaining notes are on the crystal's structure and ground state.", "Learned potentials relaxed some other structures of this formula and put them higher, and DFT didn't calculate them, so one may still be lower."]}}